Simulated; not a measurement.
{"formula": "Sc5CoPd4", "space_group": "P4/mmm", "property": "magnetic ground state among collinear orders", "method": {"name": "r²SCAN", "program": "dft", "known_error": "On metals of V to Ni other than oxides and halides in our tests, it told rightly whether a magnet has a net moment or is an antiferromagnet in 82 of 96, made strong magnets' net moments 14% too large on average, and gave moments to 13 of 22 that have no magnetic order. Its competing phases and elements may have used any of our builds. Put on one zero, their energies agreed within 0.13 meV per atom in nine of ten, but about one magnetic run in fifty ended in another state."}, "notes": ["The moments are spins alone, and a site's is that within a sphere whose radius is about 0.4 of its atom's shortest bond.", "A label such as Sc3 counts that element's sites, in the structure's order.", "The polarisation is averaged over about 0.1 eV.", "Moments that are too large can reverse the polarisation's sign, as they do in iron.", "r²SCAN puts the magnetic metals Cr, Fe and Co too low in energy beside many of their compounds, so one that has been made can seem unstable, most of all where that element is among its competing phases.", "In our tests r²SCAN made most magnetic metals' net moments too large, a few by over half. A weak moment can be several times too large, and even a large one may not be real."], "caution": "Some of these results are doubtful; see the notes after them.", "values": {"magnetic_order": "ferromagnetic", "kind_of_order_is_decided_in_this_method": false, "net_moment_μB_per_formula_unit": 0.52, "magnetisation_T": 0.035, "site_moments_μB": {"Sc3": -0.19, "Co": 1.4}, "spin_polarisation_at_fermi_level_percent": 4, "list_of_orders": [{"order": "parallel spins", "energy_meV_per_magnetic_atom": 0}, {"order": "spins opposed in none of the Co–Co pairs at 3.26 Å, none at 4.61 Å and all at 16.44 Å", "energy_meV_per_magnetic_atom": 2.1}, {"order": "spins opposed in 1/4 of the Co–Co pairs at 3.26 Å, half at 4.61 Å and none at 16.44 Å", "energy_meV_per_magnetic_atom": 90}, {"order": "spins opposed in half of the Co–Co pairs at 3.26 Å, all at 4.61 Å and all at 16.44 Å", "energy_meV_per_magnetic_atom": 91}, {"order": "spins opposed in all of the Co–Co pairs at 3.26 Å, none at 4.61 Å and all at 16.44 Å", "energy_meV_per_magnetic_atom": 182}]}, "structure": {"cell": {"a": 3.25, "c": 16.498}, "sites": [["Sc", "1a", 0, 0, 0], ["Sc", "2g", 0, 0, 0.2036], ["Sc", "2g", 0, 0, 0.4077], ["Co", "1d", 0.5, 0.5, 0.5], ["Pd", "2h", 0.5, 0.5, 0.1027], ["Pd", "2h", 0.5, 0.5, 0.3038]], "relaxed_in": "r²SCAN", "starting_structure": "a calculated one from the Alexandria database"}, "ground_state": {"method": "r²SCAN", "program": "dft", "energy_above_hull_meV_per_atom": 7}, "notes_on_the_results": {"notes": ["By their coarse meshes of k-points, the list's energies can be several meV off.", "The magnetic order is undecided, since the lowest states are too close to rank with confidence. One of them has opposed spins and no net moment, and the values are for another.", "This is the lowest state found from nine collinear starts. The list's distances and energies, per Co, are from rougher runs with fewer k-points, on the structure relaxed from parallel spins. With the two compared states relaxed and with the full k-points, the best other state lies 1.3 meV per Co higher. The list leaves out further states, from +99 up."]}}